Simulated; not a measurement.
{"formula": "Dy4GaSbS9", "space_group": "Aea2", "property": "relaxed structure and ground state", "method": {"name": "r²SCANh", "program": "our DFT code", "in_general": "The crystal is relaxed with density functional theory in our DFT code, a plane-wave PAW code, using r²SCANh, a hybrid of r²SCAN with a tenth of exact exchange, with spin. DFT starts from a learned potential's guess (PET-MAD or PET-OMat) where that lies near the starting structure, and from the starting structure too where the guess goes far. A few collinear magnetic orders are tried wherever a moment survives, and the relaxation keeps the starting symmetry unless such an order lowers it. All this is at 0 K, for perfectly ordered crystals, without zero-point energy, spin–orbit coupling, a Hubbard U or long-range dispersion forces. Here r²SCAN relaxes each crystal first and searches its magnetic orders. r²SCANh then relaxes it again on a coarser k-mesh, and its energy is corrected to the usual mesh by the change that r²SCAN shows between the two. That leaves an error of about 2 meV per atom in an insulator, and up to 20 in a metal. Where both functionals give a crystal no moments and a gap of over 0.15 eV, and r²SCAN shows that the coarser mesh displaces its structure, that is corrected in the same way.", "caveats": ["Holding 4f in the core can leave false steps in formation energy against La and Lu, which keep it in the valence. We haven't measured them in r²SCANh. A frozen 4f shell overstates the lanthanides' contraction. In our r²SCAN tests against measured cells, insulators' volumes were typically 2% too large with Pr or Nd and 1 to 2% too small with Dy to Tm, against 0.5% too large with Y, La or Lu.", "Our PAW files hold the 4f electrons of Dy in the core, as those of a trivalent ion, so its 4f moments and levels are left out unless a method treats that shell by name."]}, "notes": ["Dy is calculated as trivalent, with its 4f electrons held in the core, so their moment and levels are left out. Its PAW file is pslibrary's, regenerated by Quantum ESPRESSO 7.5's atomic code with an added f projector that was set by agreement with VASP.", "Holding 4f in the core can leave false steps in formation energy against La and Lu, which keep it in the valence. We haven't measured them in r²SCANh. A frozen 4f shell overstates the lanthanides' contraction. In our r²SCAN tests against measured cells, insulators' volumes were typically 2% too large with Pr or Nd and 1 to 2% too small with Dy to Tm, against 0.5% too large with Y, La or Lu."], "structure": {"cell": {"a": 13.472, "b": 13.83, "c": 14.085}, "sites": [["Dy", "8b", 0.0995, 0.1715, 0], ["Dy", "8b", 0.104, 0.1095, 0.4533], ["Dy", "8b", 0.1863, 0.166, 0.719], ["Dy", "8b", 0.1884, 0.3903, 0.492], ["Ga", "8b", 0.0904, 0.3946, 0.2272], ["Sb", "8b", 0.114, 0.4206, 0.7639], ["S", "4a", 0, 0, 0.0083], ["S", "4a", 0, 0, 0.6345], ["S", "8b", 0.0138, 0.1928, 0.8197], ["S", "8b", 0.0695, 0.254, 0.5749], ["S", "8b", 0.0817, 0.0941, 0.2569], ["S", "8b", 0.0995, 0.4096, 0.9364], ["S", "8b", 0.1885, 0.3005, 0.1323], ["S", "8b", 0.197, 0.4865, 0.3159], ["S", "8b", 0.2442, 0.2322, 0.3873], ["S", "8b", 0.2465, 0.0579, 0.0713]], "relaxed_in": "r²SCANh", "starting_structure": "a measured one from the Crystallography Open Database", "before_relaxation": {"space_group": "Aea2", "cell": {"a": 13.476, "b": 13.81, "c": 14.011}, "sites": [["Dy", "8b", 0.1007, 0.1714, 0], ["Dy", "8b", 0.1037, 0.1111, 0.448], ["Dy", "8b", 0.183, 0.1655, 0.717], ["Dy", "8b", 0.1869, 0.3905, 0.4901], ["Ga", "8b", 0.0917, 0.3945, 0.2268], ["Sb", "8b", 0.113, 0.4199, 0.7597], ["S", "4a", 0, 0, 0.0085], ["S", "4a", 0, 0, 0.6344], ["S", "8b", 0.0104, 0.1956, 0.8212], ["S", "8b", 0.0681, 0.2534, 0.5738], ["S", "8b", 0.0818, 0.0944, 0.2499], ["S", "8b", 0.0991, 0.4103, 0.9335], ["S", "8b", 0.1902, 0.301, 0.1311], ["S", "8b", 0.1966, 0.4888, 0.3156], ["S", "8b", 0.2453, 0.2338, 0.3845], ["S", "8b", 0.2485, 0.0574, 0.0693]]}}, "values": {"volume_Å3_per_atom": 21.87, "density_g_per_cm3": 5.72, "formation_energy_eV_per_atom": -1.838, "band_gap_eV": 3.19, "least_direct_gap_eV": 3.24, "magnetic_order_without_4f_moments": "none"}, "measured": ["Measured at an unlisted temperature: a = 13.476 Å, b = 13.810 Å and c = 14.011 Å (Chen et al., Journal of the American Chemical Society, 2011; COD 4105843). The relaxed volume is 0.6% larger. In the measured cell, the relaxed fractional coordinates put every atom within 0.08 Å of its measured place."], "notes_on_the_results": {"notes": ["Relaxed Dy₄GaSbS₉: space group Aea2, 60 atoms in the primitive cell, 21.87 Å³ per atom, 5.72 g/cm³", "Neighbours: Dy1 has 7 S (6 at 2.71 to 2.84 and 1 at 3.41 Å) [2 more S at 3.78 to 3.87 Å]. Dy2 has 7 S (6 at 2.67 to 2.79 and 1 at 3.28 Å) [2 more S at 3.68 to 3.72 Å]. Dy3 has 8 S (6 at 2.71 to 2.84 and 2 at 3.32 to 3.60 Å). Dy4 has 7 S at 2.69 to 2.98 Å [1 more S at 3.82 Å]. Ga has 4 S (1 at 2.26, 2 at 2.29 and 1 at 2.30 Å) [GaS₄ tetrahedron, angles 106 to 113°]. Sb has 4 S (2 at 2.44, 1 at 2.65 and 1 at 2.80 Å) [SbS₄, all to one side, with angles of 80 to 160°]. S1 has 4 Dy (2 at 2.73 and 2 at 2.97 Å). S2 has 2 Ga at 2.30 Å (111° apart) and 4 Dy (2 at 3.28 and 2 at 3.60 Å). S3 has 1 Ga at 2.26 Å and 2 Dy at 2.75 and 2.81 Å. S4 and S9 have 4 Dy at 2.67 to 2.84 Å. S5 has 2 Sb at 2.44 and 2.65 Å and 2 Dy at 2.79 and 3.32 Å. S6 has 1 Sb at 2.44 Å and 4 Dy (3 at 2.76 to 2.98 and 1 at 3.41 Å). S7 has 1 Ga at 2.29 Å and 3 Dy (1 at 2.79, 1 at 2.84 and 1 at 2.86 Å). S8 has 1 Ga at 2.29 Å, 1 Sb at 2.80 Å and 2 Dy at 2.82 and 2.84 Å. S10 has 4 Dy (1 at 2.69, 1 at 2.71 and 2 at 2.72 Å). The shortest Dy–Sb distance is 3.71 Å, Sb–Sb 3.78 Å, Ga–Ga 3.80 Å, Dy–Ga 3.82 Å and Dy–Dy 3.97 Å.", "Formation energy: −1.838 eV per atom, from hcp Dy (space group P6_3/mmc, with weak ferromagnetic 5d moments in r²SCANh), α-Ga (space group Cmce), rhombohedral Sb (space group R-3m) and orthorhombic S₈ (space group Fddd).", "Magnetism: no moments. Dy's 4f moment is left out, since its 4f electrons are held in the core.", "r²SCAN had relaxed the crystal to 21.94 Å³ per atom.", "Band gap (r²SCANh): 3.19 eV, indirect, from a point near k = (0.35, 0.03, 0) to the zone-boundary point k = (0, 0, 1). The least direct gap is 3.24 eV, at a point near k = (0.28, 0, 0.01). On this structure r²SCAN's gap is 2.62 eV, and its least direct gap is 2.67 eV. Here k is in the reciprocal axes of the conventional cell."]}, "run_times": {"this_calculation": ["The learned potential PET-OMat, first guess at the structure, which DFT may not use (60 atoms): 9 s on 4 vCPUs (Intel Xeon).", "Our DFT code, r²SCAN single point, 3 runs (60 atoms): from 29 s (8 k-points, spin-polarised) to 83 s (32 k-points) on 16 vCPUs, summing to 2.6 min.", "Our DFT code, r²SCAN single point (60 atoms, 4 k-points): 25 s on 4 vCPUs (AMD EPYC).", "Our DFT code, r²SCAN relaxation (60 atoms, 8 k-points, 8 steps): 38 s on 16 vCPUs (AMD EPYC).", "Our DFT code, r²SCANh relaxation (60 atoms, 4 k-points, 6 steps): 51 min on 32 vCPUs (Intel Xeon).", "Our DFT code, r²SCAN single point with band energies, 4 runs (60 atoms, 8 k-points): from 66 s (bands at 15 k-points) to 4.9 min (bands at 34 k-points) on 16 vCPUs (Intel Xeon), summing to 11 min.", "Our DFT code, r²SCANh single point with band energies (60 atoms, 4 k-points, bands at 3 k-points): 26 min on 32 vCPUs (Intel Xeon).", "Together these used 45 vCPU-hours."]}}